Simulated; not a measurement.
{"material": "ReO₃ on 4H-SiC(0001)", "family": "contacts to silicon carbide", "design": {"semiconductor": "4H-SiC", "face": "(0001)", "contact": "ReO3"}, "name": "ReO₃ on 4H-SiC(0001)", "semiconductor": "4H-SiC", "semiconductor_face": "(0001)", "contact": "ReO3", "contact_structure": "relaxed from COD 1010031", "contact_space_group": "Pm-3m", "spin": "none, so any magnetic order is left out", "terminating_element": null, "segregated_element": null, "method": "Periodic cells of alternating semiconductor and contact, each with two interfaces and its own orientation of the contact, which takes the strain. The learned potential PET-MAD chose each cell's endings and arrangement. Our DFT code then relaxed all but the semiconductor's middle in r²SCAN (PAW, 480 eV). A barrier joins r²SCAN's Fermi level to the bulk's HSE06 band edges through the electrostatic potential in that middle, with spin–orbit coupling in the valence edge. It is the named face's, and the interface energy is the mean of that face's and the opposite one's. The interface energy is against the bulk semiconductor and the strained contact, whose strain energy is the learned potential's, at the chemical potentials given, which are in the middle of any range that is left free, and against the pure element for any added atoms. That with no reservoir has each cell at the potentials that favour it least, of those that the two crystals allow. A relaxation has settled once its forces are under 0.12 eV/Å and the next step promises under 0.03 eV, or once they are under 0.35 eV/Å and two steps have gained under 0.03 eV.", "check_against_measurements": {"summary": "This method failed its comparison with measurements on such contacts. Against 8 published barriers of cleanly laid or reacted contacts on bare 6H-SiC, it was 0.39 eV off (root mean square), and 0.18 eV too high on average. Seven more, on oxygen-covered 3C-SiC, were 0.71 eV too low. Over all 15, the difference between two contacts was 0.51 eV off, which is worse than the 0.41 eV of predicting none, and had the right sign in only 12 of 23 pairs that differ by 0.2 eV or more. Most compounds, and interface energies, are unchecked. The calculated gaps are 0.11 to 0.14 eV under the measured ones in Hara's thesis (Kyoto University). So these values are this method's, and aren't known to be a real contact's.", "properties": {}}, "notes": ["on this polar face the barrier is rough, as the potential's slope in the semiconductor's middle is followed in a straight line to the face", "every interface is clean and at 0 K; the search lets the outer 3 to 4 Å of each crystal mix, which for a reactive metal can take up most or all of the contact, as that may be only 11 Å thick", "the search is short and can miss the lowest arrangement, and the barriers have no image lowering or band bending", "the k-mesh is shifted to leave out the zone's centre, so states at a band's very edge aren't sampled; a negative barrier means that the Fermi level lies in the band, and its size is rough", "VASP supplied the band edges' small steps from the k-mesh to the true extrema, and the spin–orbit shift", "the search could add or remove outer atoms, so the element that meets the contact needn't be the one that usually ends this face"], "caution": "Some of these results are doubtful; see the notes after them.", "electron_barrier_eV": 1.88, "hole_barrier_eV": 1.25, "hse06_band_gap_eV": 3.14, "interface_energy_J_per_m2": -3.41, "interface_energy_with_no_reservoir_J_per_m2": -1.14, "values_are": "means over the cells", "cells_without_a_result": 0, "barrier_standard_error_eV": 0.27, "barrier_standard_error_is": "from the 0.27 eV by which such a contact's cells usually scatter", "chemical_potentials_against_the_elements_eV": {"Si": -0.36, "C": -0.36, "Re": -3.53, "O": -1.18}, "cells": [{"contact_face": "(111)", "contact_strains_percent": [0.6, 0.6], "area_angstrom2": 24.6, "formula": "C24O23Re6Si27", "electron_barrier_eV": 1.88, "hole_barrier_eV": 1.25, "interface_energy_J_per_m2": -3.41, "rough_electron_barrier_at_the_opposite_face_eV": 2.24, "k_mesh": [6, 6, 1], "largest_force_eV_per_angstrom": 0.104, "relaxation_settled": true, "thickest_mixed_layer_angstrom": 0.6, "contact_atoms": 29, "contact_atoms_over_3.6_angstrom_from_the_semiconductors": 14, "structure_from_the_learned_potential": {"lattice_angstrom": [[0.0, 5.327, 0.0], [-4.614, -2.664, 0.0], [-1.303, -0.761, 36.306]], "species": ["Re", "O", "O", "O", "Re", "O", "O", "O", "O", "Si", "Si", "C", "C", "C", "Si", "Si", "Si", "C", "C", "C", "Si", "Si", "Si", "C", "C", "C", "Si", "Si", "Si", "C", "C", "C", "Si", "Si", "Si", "C", "C", "C", "Si", "Si", "Si", "C", "C", "C", "Si", "Si", "Si", "C", "C", "C", "Si", "Si", "Si", "C", "C", "C", "Si", "Si", "Si", "O", "O", "O", "Si", "O", "O", "O", "Re", "Re", "O", "O", "O", "O", "Re", "O", "O", "O", "Re", "O", "O", "O"], "cartesian_positions_angstrom": [[-3.789, 2.408, -13.785], [-2.195, 2.297, -12.764], [-4.567, 1.074, -12.676], [-4.464, -1.569, -12.612], [-0.713, 2.433, -11.694], [-1.804, 3.688, -10.676], [-1.791, 1.051, -10.331], [-4.059, -0.007, -10.234], [-4.279, 2.514, -10.177], [-1.218, -0.456, -9.772], [-3.296, 1.346, -9.672], [-1.513, -0.842, -7.954], [-3.076, 1.709, -7.873], [-0.011, 1.776, -7.646], [-3.079, -1.773, -7.355], [-0.017, 3.531, -7.222], [-1.522, 0.895, -7.21], [-1.552, 0.875, -5.319], [-3.05, -1.787, -5.386], [-4.622, 0.908, -5.326], [-4.604, -0.894, -4.754], [-1.546, 4.434, -4.723], [-3.077, 1.783, -4.731], [-4.614, -0.888, -2.836], [-1.538, 4.44, -2.836], [-3.076, 1.776, -2.836], [-3.076, 0.0, -2.205], [0.0, 0.0, -2.205], [-1.538, 2.664, -2.205], [-3.076, 0.0, -0.312], [0.0, 0.0, -0.312], [-1.538, 2.664, -0.312], [-4.614, -0.888, 0.312], [-1.538, 4.44, 0.312], [-3.076, 1.776, 0.312], [-4.614, -0.888, 2.199], [-1.538, 4.44, 2.199], [-3.076, 1.776, 2.199], [-1.538, 0.888, 2.83], [-3.076, -1.776, 2.83], [-4.614, 0.888, 2.83], [-1.536, 0.888, 4.729], [-3.075, -1.775, 4.729], [-4.612, 0.888, 4.727], [-4.613, -0.887, 5.349], [-1.536, 4.439, 5.348], [-3.075, 1.776, 5.348], [-3.077, 1.775, 7.241], [-4.613, -0.884, 7.243], [-1.534, 4.439, 7.242], [-3.069, -0.001, 7.871], [-1.542, 2.662, 7.871], [-4.612, 2.67, 7.87], [-3.062, -0.002, 9.769], [-4.612, -2.648, 9.768], [-1.549, 2.66, 9.77], [-4.611, -0.872, 10.38], [-1.525, 4.437, 10.383], [-3.086, 1.773, 10.387], [-4.612, -0.64, 12.014], [-1.323, 4.324, 12.019], [-3.293, 1.655, 12.023], [-0.005, 3.55, 12.623], [-0.015, 3.49, 14.232], [-4.631, -1.865, 15.122], [-2.301, -0.528, 15.126], [-0.63, 4.552, 15.933], [-3.983, -0.299, 15.909], [-1.204, 0.195, 17.392], [-3.456, 1.49, 16.867], [-1.173, 2.796, 16.854], [-3.528, -1.082, 17.338], [-2.018, 1.63, 18.271], [-2.773, 3.023, 19.247], [-0.522, 1.698, 19.342], [-2.862, 0.409, 19.364], [-3.572, -1.001, 20.387], [-4.392, 0.28, 21.467], [-2.042, -0.969, 21.478], [-4.302, -2.379, 21.435]]}, "structure_relaxed_in_r2scan": {"lattice_angstrom": [[0.0, 5.327, 0.0], [-4.614, -2.664, 0.0], [-1.311, -0.74, 36.28]], "species": ["Re", "O", "O", "O", "Re", "O", "O", "O", "O", "Si", "Si", "C", "C", "C", "Si", "Si", "Si", "C", "C", "C", "Si", "Si", "Si", "C", "C", "C", "Si", "Si", "Si", "C", "C", "C", "Si", "Si", "Si", "C", "C", "C", "Si", "Si", "Si", "C", "C", "C", "Si", "Si", "Si", "C", "C", "C", "Si", "Si", "Si", "C", "C", "C", "Si", "Si", "Si", "O", "O", "O", "Si", "O", "O", "O", "Re", "Re", "O", "O", "O", "O", "Re", "O", "O", "O", "Re", "O", "O", "O"], "cartesian_positions_angstrom": [[-3.786, 2.389, -13.782], [-2.183, 2.294, -12.754], [-4.546, 1.045, -12.672], [-4.472, -1.6, -12.57], [-0.707, 2.415, -11.691], [-1.796, 3.697, -10.697], [-1.789, 1.054, -10.324], [-4.058, 0.004, -10.22], [-4.28, 2.516, -10.17], [-1.221, -0.46, -9.772], [-3.291, 1.359, -9.659], [-1.516, -0.838, -7.954], [-3.076, 1.718, -7.868], [-0.017, 1.782, -7.67], [-3.077, -1.773, -7.342], [-0.018, 3.545, -7.217], [-1.532, 0.893, -7.203], [-1.552, 0.878, -5.316], [-3.054, -1.782, -5.384], [-4.624, 0.908, -5.327], [-4.607, -0.891, -4.748], [-1.546, 4.437, -4.717], [-3.078, 1.785, -4.726], [-4.614, -0.888, -2.836], [-1.538, 4.44, -2.836], [-3.076, 1.776, -2.836], [-3.076, 0.0, -2.205], [0.0, 0.0, -2.205], [-1.538, 2.664, -2.205], [-3.076, 0.0, -0.312], [0.0, 0.0, -0.312], [-1.538, 2.664, -0.312], [-4.614, -0.888, 0.312], [-1.538, 4.44, 0.312], [-3.076, 1.776, 0.312], [-4.614, -0.888, 2.199], [-1.538, 4.44, 2.199], [-3.076, 1.776, 2.199], [-1.538, 0.888, 2.83], [-3.076, -1.776, 2.83], [-4.614, 0.888, 2.83], [-1.538, 0.888, 4.728], [-3.076, -1.776, 4.728], [-4.614, 0.888, 4.724], [-4.614, -0.886, 5.35], [-1.536, 4.439, 5.349], [-3.078, 1.775, 5.349], [-3.08, 1.774, 7.239], [-4.614, -0.884, 7.24], [-1.534, 4.437, 7.239], [-3.069, -0.004, 7.87], [-1.546, 2.66, 7.87], [-4.614, 2.671, 7.87], [-3.063, -0.007, 9.767], [-4.615, -2.65, 9.767], [-1.552, 2.656, 9.768], [-4.614, -0.878, 10.375], [-1.529, 4.434, 10.379], [-3.087, 1.77, 10.381], [-4.613, -0.645, 12.013], [-1.325, 4.316, 12.02], [-3.294, 1.65, 12.022], [-0.005, 3.545, 12.606], [-0.008, 3.49, 14.223], [-4.622, -1.874, 15.087], [-2.293, -0.52, 15.093], [-0.628, 4.55, 15.915], [-3.965, -0.323, 15.878], [-1.197, 0.207, 17.361], [-3.476, 1.482, 16.833], [-1.162, 2.822, 16.83], [-3.524, -1.091, 17.306], [-2.013, 1.638, 18.243], [-2.788, 3.013, 19.228], [-0.525, 1.709, 19.323], [-2.849, 0.393, 19.339], [-3.572, -0.988, 20.375], [-4.374, 0.302, 21.45], [-2.039, -0.977, 21.465], [-4.321, -2.354, 21.436]]}}], "notes_on_the_results": {"notes": ["a negative interface energy may mean that the two crystals gain by reacting, or may come from where a free chemical potential was put in its range. The barrier is that of the arrangements found, and another search could give a different one", "the search could add or remove atoms at the chemical potentials given, as if from a reservoir, and the interface energy includes what that gained; had the two crystals been their only source, with pure elements left over, the same cells would give −1.14 J/m², or less if those elements reacted in turn"]}, "run_times": ["structure search with the learned potential PET-MAD, 2 runs (80 to 122 atoms): 399 to 724 s each on 16 vCPUs (AMD EPYC).", "r²SCAN relaxation in our DFT code (80 atoms): 101 s on 16 vCPUs (Intel Xeon).", "r²SCAN single point in our DFT code (80 atoms): 124 s on 16 vCPUs (Intel Xeon)."]}